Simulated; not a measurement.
{"formula": "KCuP3O9", "space_group": "P1", "property": "magnetic ground state among collinear orders", "method": {"name": "r²SCAN", "program": "dft", "known_error": "On insulators without a U in our tests, it told rightly whether a magnet has a net moment or is an antiferromagnet in 124 of 135, missed measured ordered moments by 0.4 μB on average, and gave an order to 9 of 22 that really have none. Its competing phases and elements may have used any of our builds. Put on one zero, their energies agreed within 0.13 meV per atom in nine of ten, but about one magnetic run in fifty ended in another state."}, "notes": ["The moments are spins alone, and a site's is that within a sphere whose radius is about 0.4 of its atom's shortest bond.", "A label such as O9 counts that element's sites, in the structure's order."], "caution": "Some of these results are doubtful; see the notes after them.", "structure": {"cell": {"a": 6.134, "b": 6.149, "c": 6.64, "alpha": 107.93, "beta": 108.12, "gamma": 105.79}, "sites": [["K", "1a", 0, 0, 0], ["Cu", "1a", 0.4978, 0.5147, 0.5085], ["P", "1a", 0.393, 0.9966, 0.5439], ["P", "1a", 0.5216, 0.4161, 0.9867], ["P", "1a", 0.9681, 0.5398, 0.3988], ["O", "1a", 0.1114, 0.7909, 0.3807], ["O", "1a", 0.1412, 0.4133, 0.4487], ["O", "1a", 0.3653, 0.1373, 0.7752], ["O", "1a", 0.3703, 0.447, 0.1204], ["O", "1a", 0.4451, 0.1606, 0.4244], ["O", "1a", 0.5667, 0.873, 0.6031], ["O", "1a", 0.6145, 0.5978, 0.8981], ["O", "1a", 0.7619, 0.3721, 0.1362], ["O", "1a", 0.8531, 0.606, 0.564]], "relaxed_in": "r²SCAN", "starting_structure": "a calculated one from the Open Quantum Materials Database"}, "values": {"magnetic_order": "ferromagnetic", "kind_of_order_is_decided_in_this_method": false, "net_moment_μB_per_formula_unit": 1.0, "magnetisation_T": 0.056, "site_moments_μB": {"Cu": 0.76, "O9": 0.04, "O6": 0.04, "O5": 0.04, "O2": 0.05}, "list_of_orders_from_another_structure_or_filling": [{"order": "parallel spins", "energy_meV_per_magnetic_atom": 0}, {"order": "spins opposed in none of the Cu–Cu pairs at 6.14 Å and all at 6.64 Å", "energy_meV_per_magnetic_atom": 0.1}, {"order": "spins opposed in half of the Cu–Cu pairs at 6.14 Å and none at 6.64 Å", "energy_meV_per_magnetic_atom": 0.2}, {"order": "spins opposed in all of the Cu–Cu pairs at 6.14 Å and all at 6.64 Å", "energy_meV_per_magnetic_atom": 0.6}]}, "ground_state": {"method": "r²SCAN", "program": "dft", "energy_above_hull_meV_per_atom": 0}, "notes_on_the_results": {"notes": ["By their coarse meshes of k-points, the list's energies can be several meV off.", "The runs in the list of orders had another structure, spin state or filling of the orbitals than the ground state, so their energies don't measure the coupling of its spins.", "The lowest orders that were compared lie within 1 meV per magnetic atom of each other, so in this method the crystal would order only below about 10 K, if at all, unless other pairs of spins couple more strongly.", "The crystal's relaxation began in space group R3 with 14 atoms in the primitive cell, and didn't keep that symmetry.", "The magnetic order is undecided, since the lowest states are too close to rank with confidence. One of them has opposed spins and no net moment, and the values are for another.", "This is the lowest state found from 13 collinear starts. The list's distances and energies, per Cu, are from rougher runs with fewer k-points, on one structure close to the final one. With the two compared states relaxed and with the full k-points, the best other state lies 0.1 meV per Cu higher. In the rougher runs, an opposed order at +0.6 meV per Cu has a gap in r²SCAN that is 0.07 eV wider than parallel spins'.", "The starting structure's symmetry leaves electrons in a partly filled degenerate level, so strains that split it were tried too, and led to this state.", "Parallel spins gain 282 meV per Cu on leaving the crystal's symmetry, under which the electrons share a degenerate level's orbitals equally. That comes from filling some of those orbitals rather than others, together with the distortion, and mostly from the filling if the atoms hardly move.", "Without a U, the gap in r²SCAN of a compound with moments on an open d shell can be several times too narrow."]}}